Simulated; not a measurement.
{"formula": "Y3SbO7", "space_group": "Cmcm", "property": "Seebeck coefficient against doping and temperature", "of": {"carriers": "holes"}, "method": {"name": "Boltzmann equation at a constant relaxation time, on HSE06's bands with spin–orbit coupling, as our own script fitted them to its levels and r²SCAN's", "program": "The DFT code and BoltzTraP2 26.3.1"}, "notes": ["BoltzTraP2 interpolated the bands from 146 k-points that symmetry leaves distinct, and misses further points near the edges by about 1 meV.", "Each mass is that of one parabolic band with as many holes and the same conductivity or Seebeck coefficient.", "The values without an axis are for grains of all orientations side by side.", "While one sign of carrier conducts, the coefficient depends on how the relaxation time changes with energy, and not on its length. The second set of values has scattering in proportion to the density of states, which in doped crystals missed measurements by more, nearly always falling short, and sometimes had the wrong sign.", "The highest power factor is sought among the dopings of 10¹⁷ to 10²¹ per cm³ that give the coefficient the carriers' own sign, and leave the Fermi level within 0.5 eV of the gap.", "Doping only moves the Fermi level in the static crystal's bands, which is crude at 10²¹ per cm³. Phonon drag and polarons are left out, and whether the crystal can be so doped or so heated isn't calculated.", "The remaining notes are on the crystal's structure and ground state.", "The gap in r²SCAN is typically 20 to 30% too narrow, by our tests."], "caution": "Some of these results are doubtful; see the notes after them.", "structure": {"cell": {"a": 7.422, "b": 10.495, "c": 7.462}, "sites": [["Y", "4a", 0, 0, 0], ["Y", "8g", 0.2343, 0.2656, 0.25], ["Sb", "4b", 0, 0.5, 0], ["O", "4c", 0, 0.1376, 0.25], ["O", "4c", 0, 0.4322, 0.25], ["O", "4c", 0, 0.8703, 0.25], ["O", "16h", 0.1959, 0.3755, 0.5299]], "relaxed_in": "r²SCAN", "starting_structure": "a calculated one from the Materials Project"}, "values": {"net_doping_per_cm3": [1e+18, 1e+19, 1e+20, 1e+21], "seebeck_coefficient_microvolt_per_K": {"300 K": [563, 366, 182, 56], "600 K": [662, 464, 271, 107], "900 K": [723, 525, 329, 150]}, "seebeck_coefficient_with_scattering_by_density_of_states_microvolt_per_K": {"300 K": [504, 308, 130, 16], "600 K": [597, 399, 207, 41], "900 K": [654, 456, 259, 77]}, "seebeck_coefficient_by_axis_microvolt_per_K": {"a": {"300 K": [564, 368, 183, 59], "600 K": [664, 466, 272, 108], "900 K": [722, 524, 328, 147]}, "b": {"300 K": [562, 365, 181, 61], "600 K": [667, 470, 277, 118], "900 K": [736, 538, 343, 168]}, "c": {"300 K": [561, 364, 179, 41], "600 K": [652, 454, 260, 92], "900 K": [711, 513, 317, 139]}}, "conductivity_over_relaxation_time_1e18_per_ohm_m_s": {"300 K": [0.019, 0.19, 1.8, 15], "600 K": [0.016, 0.16, 1.5, 12], "900 K": [0.012, 0.12, 1.2, 9.4]}, "conductivity_over_relaxation_time_by_axis_1e18_per_ohm_m_s": {"a": {"300 K": [0.037, 0.37, 3.6, 30], "600 K": [0.032, 0.32, 3.1, 25], "900 K": [0.024, 0.24, 2.3, 19]}, "b": {"300 K": [0.0093, 0.093, 0.89, 7.4], "600 K": [0.0079, 0.079, 0.77, 6.3], "900 K": [0.0062, 0.062, 0.61, 5.1]}, "c": {"300 K": [0.0099, 0.098, 0.94, 6.8], "600 K": [0.0079, 0.079, 0.76, 5.4], "900 K": [0.0056, 0.056, 0.55, 4.1]}}, "fermi_level_below_the_valence_band_top_eV": {"300 K": [-0.11, -0.04, 0.03, 0.18], "600 K": [-0.27, -0.15, -0.03, 0.15], "900 K": [-0.47, -0.29, -0.11, 0.1]}, "conductivity_mass_in_electron_masses": {"300 K": [1.5, 1.5, 1.6, 1.9], "600 K": [1.8, 1.8, 1.8, 2.3], "900 K": [2.4, 2.4, 2.4, 3.0]}, "seebeck_mass_in_electron_masses": {"300 K": [1.7, 1.7, 1.8, 1.9], "600 K": [1.9, 1.9, 1.9, 2.0], "900 K": [2.0, 2.0, 2.0, 2.0]}, "highest_power_factor_over_relaxation_time_1e10_W_per_m_K2_s": {"300 K": 6.4, "600 K": 16, "900 K": 22}, "doping_at_that_power_factor_per_cm3": {"300 K": 2e+20, "600 K": 5e+20, "900 K": 7e+20}, "seebeck_coefficient_at_that_power_factor_microvolt_per_K": {"300 K": 128, "600 K": 155, "900 K": 174}, "gap_of_these_bands_eV": 4.86}, "ground_state": {"method": "r²SCAN", "program": "dft", "energy_above_hull_meV_per_atom": 0, "magnetic_order": "none"}, "notes_on_the_results": {"notes": ["The bands are r²SCAN's, corrected by a fit to HSE06's own levels at 38 k-points. Near the edges the fit misses a point that is left out of it by about 4 meV, on average.", "The bands have a gap of 4.86 eV, against a gap of 3.84 eV in r²SCAN with spin–orbit coupling.", "Within 0.3 eV of their top, the valence bands have maxima at the zone-boundary point k = (0, 1, 0) (one valley). Here k is in the reciprocal axes of the conventional cell. Valleys with a barrier of under 15 meV between them count as one.", "The remaining notes are on the crystal's structure and ground state.", "Learned potentials relaxed some other structures of this formula and put them higher, and DFT didn't calculate them, so one may still be lower."], "on_the_method": {"known_error": "In our only tests with gaps over 1 eV in r²SCAN, on three oxides and TiCoSb, whose gaps reach 2.2 eV, it fell short of all 14 measured coefficients, typically by a third."}}, "run_times": {"this_property": ["r²SCAN+SOC single point with band energies, 5 runs (22 atoms, 36 k-points): from 18 s (bands at 8 k-points) to 56 s (bands at 54 k-points) on 16 vCPUs (AMD EPYC), summing to 3.0 min.", "Gaussian-process model of a hybrid's correction to the bands, 3 runs: 1 to 2 s each on 4 vCPUs (Intel Xeon), summing to 5 s.", "HSE06+SOC single point with band energies, 5 runs (22 atoms, 3×3×3 k-mesh, bands at 6 k-points, light settings): 1.9 to 2.2 min each on 32 vCPUs (AMD EPYC), summing to 10 min.", "BoltzTraP2, band interpolation and Boltzmann transport (22 atoms, 13 bands, 146 irreducible k-points): 4 s on 4 vCPUs (Intel Xeon).", "BoltzTraP2, band interpolation and search for valleys (22 atoms, 13 bands, 146 irreducible k-points): 2 s on 4 vCPUs (Intel Xeon).", "Together these used 6.4 vCPU-hours."]}}